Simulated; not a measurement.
{"formula": "MgV2O4", "space_group": "Cm", "property": "Bader charges", "method": {"name": "r²SCAN+U (U = 1 eV on V), with Bader's analysis of the density", "program": "our DFT code", "known_error": "In our tests on over 100 crystals, our DFT code's and VASP's mean charges of an element differed by 0.01 e in the median, and by about 0.3 e at most, in perchlorates, where our DFT code's match a calculation with all the electrons."}, "notes": ["Sites are numbered by element in the order of the structure's list, and are given only where an element's atoms differ by 0.05 e or more.", "A Bader charge is not an oxidation state: in a salt it's usually smaller, and in an alloy it also counts how the atoms share the space.", "Our own script averages the atoms' charges, and gives any maximum of the density on a bond between two like atoms of a non-metal or metalloid to those atoms.", "The remaining notes are on the crystal's structure and ground state.", "In our tests on oxides, the gap in r²SCAN with a U missed measured ones by 0.5 eV on average, and was about as often too wide as too narrow.", "r²SCAN+U can choose the wrong magnetic order, or give one to a crystal that really has none.", "With a U, an order of the d orbitals can distort a crystal far more than it really does."], "structure": {"cell": {"a": 10.288, "b": 5.924, "c": 5.953, "beta": 124.63}, "sites": [["Mg", "2a", 0, 0, 0], ["Mg", "2a", 0.3761, 0, 0.1272], ["V", "2a", 0.0006, 0, 0.4926], ["V", "2a", 0.6218, 0, 0.8655], ["V", "4b", 0.2474, 0.2461, 0.4946], ["O", "2a", 0.243, 0, 0.2673], ["O", "2a", 0.2435, 0, 0.7252], ["O", "2a", 0.7518, 0, 0.2578], ["O", "2a", 0.7535, 0, 0.73], ["O", "4b", 0.0106, 0.2313, 0.2664], ["O", "4b", 0.4907, 0.2645, 0.7328]], "relaxed_in": "r²SCAN+U (U = 1 eV on V)", "starting_structure": "a calculated one from the Alexandria database"}, "values": {"mean_charges_e": {"Mg": 1.75, "V": 1.93, "O": -1.4}, "charges_of_unlike_sites_e": {"O1": -1.44, "O2": -1.4, "O3": -1.33, "O4": -1.37, "O5": -1.45, "O6": -1.38}, "mean_basin_volumes_Å3": {"Mg": 4.8, "V": 8.3, "O": 13.3}}, "ground_state": {"method": "r²SCAN+U", "program": "our DFT code", "energy_above_hull_meV_per_atom": 38, "magnetic_order": "antiferromagnetic"}, "notes_on_the_results": {"notes": ["The remaining notes are on the crystal's structure and ground state.", "The crystal's structure is within 0.1 Å of space group R3m.", "The crystal's relaxation began in space group R3m with 14 atoms in the primitive cell, and didn't keep that symmetry.", "The crystal lies 38 meV per atom above another structure of this formula, one from the Materials Project in space group I4_1/a."]}, "run_times": {"this_property": ["Our DFT code, r²SCAN+U single point with Bader charges (28 atoms, 200 k-points, spin-polarised): 2.4 min on 16 vCPUs (AMD EPYC)."]}}